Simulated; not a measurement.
{"formula": "CsClF2", "space_group": "Pnnm", "property": "Bader charges", "method": {"name": "r²SCAN, with Bader's analysis of the density", "program": "our DFT code", "known_error": "In our tests on over 100 crystals, our DFT code's and VASP's mean charges of an element differed by 0.01 e in the median, and by about 0.3 e at most, in perchlorates, where our DFT code's match a calculation with all the electrons."}, "notes": ["A Bader charge is not an oxidation state: in a salt it's usually smaller, and in an alloy it also counts how the atoms share the space.", "Our own script averages the atoms' charges, and gives any maximum of the density on a bond between two like atoms of a non-metal or metalloid to those atoms.", "The remaining notes are on the crystal's structure and ground state.", "The gap of a halide in r²SCAN is typically 25 to 35% too narrow, by our tests."], "structure": {"cell": {"a": 5.541, "b": 7.644, "c": 4.983}, "sites": [["Cs", "2a", 0, 0, 0], ["Cl", "2c", 0, 0.5, 0], ["F", "4g", 0.2635, 0.3472, 0]], "relaxed_in": "r²SCAN", "starting_structure": "a calculated one from the Alexandria database"}, "values": {"mean_charges_e": {"Cs": 0.94, "Cl": 0.26, "F": -0.6}, "mean_basin_volumes_Å3": {"Cs": 36.7, "Cl": 28.4, "F": 16.8}}, "ground_state": {"method": "r²SCAN", "program": "our DFT code", "energy_above_hull_meV_per_atom": 17, "magnetic_order": "none"}, "notes_on_the_results": {"notes": ["The basins leave out 7% of the cell, where the density is under 0.001 electrons per bohr³.", "The remaining notes are on the crystal's structure and ground state.", "The crystal's relaxation began in space group P2_1/c with 8 atoms in the primitive cell, and ended within 0.03 Å of the higher symmetry of space group Pnnm.", "The crystal lies 17 meV per atom above another structure of this formula, one from Alexandria in space group R-3m."]}, "run_times": {"this_property": ["Our DFT code, r²SCAN single point with Bader charges (8 atoms, 180 k-points): 21 s on 4 vCPUs (Intel Xeon)."]}}